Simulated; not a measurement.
{"formula": "Sr3Ga4", "space_group": "Cmcm", "property": "electric field gradients and quadrupole couplings", "method": {"name": "r²SCAN", "program": "dft", "known_error": "In our tests on 74 crystals, 83 quadrupole couplings of various elements lay typically 10% from the measured ones, and within 25% four times in five, though small ones can be far off."}, "notes": ["The gradients are for atoms at rest. Vzz is the tensor's principal value of largest size. A coupling is the size of eQVzz/h, for the isotope's tabulated quadrupole moment Q (Stone, IAEA, INDC(NDS)-0833, 2021). A site's number counts its element's sites in the structure's order."], "caution": "Some of these results are doubtful; see the notes after them.", "values": {"sites": {"Sr1": {"Vzz_1e21_V_per_m2": 1.46, "asymmetry": 0.93, "isotope": "87Sr", "quadrupole_coupling_size_MHz": 10.8, "highest_NQR_line_MHz": 1.66}, "Sr2": {"Vzz_1e21_V_per_m2": -3.46, "asymmetry": 0.82, "isotope": "87Sr", "quadrupole_coupling_size_MHz": 25.5, "highest_NQR_line_MHz": 4.01}, "Ga1": {"Vzz_1e21_V_per_m2": -1.05, "asymmetry": 0.72, "Vzz_axis": "at 55° to its shortest bond (to Ga)", "isotope": "69Ga", "quadrupole_coupling_size_MHz": 4.32, "highest_NQR_line_MHz": 2.34}, "Ga2": {"Vzz_1e21_V_per_m2": 2.78, "asymmetry": 0.32, "Vzz_axis": "along c", "isotope": "69Ga", "quadrupole_coupling_size_MHz": 11.5, "highest_NQR_line_MHz": 5.85}, "Ga3": {"Vzz_1e21_V_per_m2": -6.79, "asymmetry": 0.19, "Vzz_axis": "at 89° to its shortest bond (to Ga)", "isotope": "69Ga", "quadrupole_coupling_size_MHz": 28.1, "highest_NQR_line_MHz": 14.1}}}, "structure": {"cell": {"a": 4.407, "b": 11.757, "c": 14.835}, "sites": [["Sr", "4c", 0, 0.0141, 0.25], ["Sr", "8f", 0, 0.2812, 0.6003], ["Ga", "4a", 0, 0, 0], ["Ga", "4c", 0, 0.3085, 0.25], ["Ga", "8f", 0, 0.43, 0.0927]], "relaxed_in": "r²SCAN", "starting_structure": "a calculated one from the Alexandria database"}, "ground_state": {"method": "r²SCAN", "program": "dft", "energy_above_hull_meV_per_atom": 122, "magnetic_order": "none"}, "notes_on_the_results": {"notes": ["At Ga1, a coarser mesh of k-points changes the gradient by 6%.", "By Löwdin's projections, Ga1's p orbital along the axis of Vzz holds 0.75 electrons, and the two across it 0.75 each on average; Ga2's p orbital along the axis of Vzz holds 0.67 electrons, and the two across it 0.81 each on average; Ga3's p orbital along the axis of Vzz holds 0.91 electrons, and the two across it 0.65 each on average. These counts move charge from anions to cations, so they compare only between sites with like neighbours, and to about 0.03 electron. In our tests such counts followed large changes of a gradient, but not always those of about 10%.", "At Sr1 and Sr2, a coarser mesh of k-points may change the gradient by up to a quarter, or by 0.04 × 10²¹ V/m² where it is small.", "Where the asymmetry is near 1, Vzz's sign and axis say little.", "The remaining notes are on the crystal's structure and ground state.", "Another structure of this formula, one from Alexandria in space group Immm, lies 109 meV per atom below the crystal."]}, "run_times": {"this_property": ["r²SCAN single point with electric field gradients, 2 runs (14 atoms): 14 s (288 k-points) and 36 s (480 k-points) on 16 vCPUs (Intel Xeon).", "r²SCAN single point (14 atoms, 288 k-points): 22 s on 16 vCPUs (Intel Xeon).", "Together these used 19 vCPU-minutes."]}}